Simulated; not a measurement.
{"formula": "Y2Cu2O5", "space_group": "Pna2_1", "property": "effective masses", "method": {"name": "r²SCAN without spin–orbit coupling or phonons, as the bare bands' conductivity masses, averaged over each edge's carriers at 300 K", "program": "The DFT code and BoltzTraP2 26.3.1", "known_error": "We have no test on magnets or on bands as narrow as its electrons' and holes', whose masses depend strongly on the functional, and whose real carriers often hop as small polarons."}, "notes": ["A carrier's mass is the harmonic mean over directions.", "The distance to the next band is the least at one k-point, among the states within 0.1 eV of the edge.", "The moments are held in their order, which a real crystal may have lost at 300 K. Another order, even of nearly the same energy, can halve or double a heavy mass.", "Values are capped at 50 mₑ. A heavier mass is only rough, and the interpolation's noise can make it far too light.", "Coordinates of k are in the reciprocal axes of the conventional cell.", "The remaining notes are on the crystal's structure and ground state.", "r²SCAN can choose the wrong magnetic order, or give one to a crystal that really has none."], "caution": "Some of these results are doubtful; see the notes after them.", "values": {"electron_mass_mₑ": 9.9, "electron_masses_by_direction_mₑ": {"along b": 5.3, "along a": 9.0, "along c": "over 50"}, "electron_density_of_states_mass_mₑ": 11, "effective_density_of_conduction_states_at_300_K_per_cm3": 9e+20, "conduction_bottom_at": "near k = (0.37, 0, 0.07)", "distance_to_the_next_conduction_band_of_its_spin_eV": 0.0, "hole_mass_mₑ": 12, "hole_masses_by_direction_mₑ": {"along a": 11, "along c": 11, "along b": 17}, "hole_density_of_states_mass_mₑ": 11, "effective_density_of_valence_states_at_300_K_per_cm3": 8.7e+20, "valence_top_at": "zone-boundary point k = (0, 0, 0.5)", "distance_to_the_next_valence_band_of_its_spin_eV": 0.0}, "structure": {"cell": {"a": 10.804, "b": 3.506, "c": 12.451}, "sites": [["Y", "4a", 0.0429, 0.2203, 0], ["Y", "4a", 0.2074, 0.2194, 0.3281], ["Cu", "4a", 0.0116, 0.34, 0.7161], ["Cu", "4a", 0.2378, 0.1556, 0.6125], ["O", "4a", 0.075, 0.7264, 0.3545], ["O", "4a", 0.0725, 0.2775, 0.5666], ["O", "4a", 0.1248, 0.3467, 0.1641], ["O", "4a", 0.1754, 0.7234, 0.9743], ["O", "4a", 0.1768, 0.2164, 0.7625]], "relaxed_in": "r²SCAN", "starting_structure": "a measured one from the Crystallography Open Database"}, "ground_state": {"method": "r²SCAN", "program": "dft", "energy_above_hull_meV_per_atom": 31, "magnetic_order": "antiferromagnetic"}, "notes_on_the_results": {"notes": ["The conduction band comes within 0.02 eV of its bottom at a point near k = (0.33, 0, 0.5) too.", "Electrons, whose edge lies at a point near k = (0.37, 0, 0.07): 5.35 mₑ along b, 8.96 along a and 230 along c, with a harmonic mean of 9.90. Their band comes within 0.02 eV of that edge at a point near k = (0.33, 0, 0.5), where the gap counts as direct. Their density-of-states mass, with all bands and valleys, is 10.9 mₑ. At the edge's own wavevector, the next band of its spin lies 0.03 eV higher. Among the states within 0.1 eV of the edge, that vertical distance falls to zero.", "The valence band comes within 0.02 eV of its top at a point near k = (0.33, 0, 0.5) too.", "HSE06 puts the conduction bottom at zone-boundary point k = (0.5, 0, 0), so the electrons' masses may differ from these.", "The gap of these bands, 1.45 eV, is well under HSE06's, 3.61, but HSE06 can overstate the gaps of such compounds, so either may be the nearer.", "The remaining notes are on the crystal's structure and ground state.", "Without a U, the gap in r²SCAN of a compound with moments on an open d shell can be several times too narrow."]}, "run_times": {"this_property": ["r²SCAN single point with band energies, 9 runs (36 atoms, 108 k-points, spin-polarised): from 70 s (bands at 2 k-points) to 5.5 min (bands at 241 k-points) on 16 vCPUs (AMD EPYC), summing to 30 min.", "BoltzTraP2, band interpolation and Boltzmann transport (36 atoms, 16 bands, 507 irreducible k-points): 7 s on 4 vCPUs (AMD EPYC).", "Together these used 8.0 vCPU-hours."]}}